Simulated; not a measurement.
{"material": "amorphous Hf₆₃Al₃₇ oxynitride with 47% N", "family": "amorphous high-κ oxides", "design": {"base": "Hf", "second": "Al", "second_percent": 37, "third": null, "third_percent": 0, "fourth": null, "fourth_percent": 0, "nitrogen": 47}, "nominal_atomic_percent": {"Al": 14.98, "Hf": 25.51, "N": 27.97, "O": 31.54}, "method": "One cell of this glass, which learned potentials quenched from the melt and DFT then relaxed. One cell's values scatter about the glass's. Springs kept the hot anions from pairing. So fast a quench leaves more disorder than a real glass has, and the composition may really crystallise or unmix. VASP then calculated the cells in r²SCAN+rVV10 at one k-point, without spin. A cell counts as relaxed if no force is over 0.15 eV/Å. A learned potential proposes how the ions follow a strain or a field, and directions in which it slides are pinned. That can leave one cell's modulus a fifth too high. The moduli are Voigt's averages, an upper bound. Neighbours are counted within 1.32 times the cation's usual distance to its three nearest anions, and their means are over the cations. The mean bond length averages each kind of bond's median. The formation energy is from the elements' crystals and molecules, whose runs had their own cutoff and k-meshes, with no correction. The electrons' responses are plain r²SCAN's. The spectrum is of independent electrons on a finer mesh, with the empty bands raised by HSE06's shift. Tauc's line is fitted where α is 30,000 to 200,000 per cm, and no gap is given where it ends well below the cells' lowest transitions. The index is at 633 nm, from ε∞ in a finite field, with that spectrum's dispersion.", "check_against_measurements": {"summary": "Against measurements on dense films and bulk glasses of oxides and oxynitrides, this method's mean error, and its root-mean-square error in a change, were: density 1% low and 5% (45 cases); Young's modulus 18% low and 21% (29 cases); index 1% high and 3% (34 cases); dielectric constant κ 3% low and 37% (76 cases); Tauc gap 13% low and 23% (31 cases, and 1 with no value). Over amorphous materials of all sorts, they were 1% high and 2% for 50 bond lengths, and 1% high and 13% for 53 coordination numbers. No formation energy or thermal conductivity was compared.", "properties": {"density": {"bar": "met", "least_change_taken_as_resolved": "12%"}, "Young's modulus": {"bar": "missed, with an error in a change of 21% (23% among films), against a bar of 11% and 64% for predicting no change", "least_change_taken_as_resolved": "26%"}, "refractive index": {"bar": "missed, with an error in a change of 4.1% among films, against a bar of 3.5% and 19% for predicting no change", "least_change_taken_as_resolved": "7%"}, "dielectric constant κ": {"bar": "missed, with an error in a change of 37% (45% among films), against a bar of 15% and 90% for predicting no change", "least_change_taken_as_resolved": "57%"}, "Tauc gap": {"bar": "missed, with an error in a change of 23%, against a bar of 9% and 39% for predicting no change", "least_change_taken_as_resolved": "26%"}, "mean bond length": {"bar": "missed, with an error in a change of 2.7% among films, against a bar of 2% and 22% for predicting no change", "least_change_taken_as_resolved": "4%"}, "mean coordination number": {"bar": "missed, with an error in a change of 13% (15% among films), against a bar of 10% and 69% for predicting no change", "least_change_taken_as_resolved": "17%"}}}, "atoms_in_the_cell": {"Al": 16, "Hf": 25, "N": 28, "O": 32}, "density_g_per_cm3": 7.988, "youngs_modulus_gpa": 170.713, "mean_coordination": 5.244, "mean_bond_length_angstrom": 2.045, "formation_energy_ev_per_atom": -2.564, "bulk_modulus_gpa": 144.977, "shear_modulus_gpa": 65.47, "failures": [], "structure_from_the_learned_potential": {"cubic_cell_side_angstrom": 10.648, "positions_angstrom": {"Al": [[9.207, 9.076, 4.211], [7.499, 7.213, 4.082], [7.949, 0.796, 0.335], [2.483, 6.99, 7.144], [7.299, 0.448, 3.459], [5.958, 2.734, 1.918], [6.023, 5.23, 4.978], [5.493, 10.055, 9.243], [6.641, 8.997, 1.486], [6.998, 3.834, 10.297], [0.476, 3.772, 5.86], [0.177, 0.08, 0.319], [9.669, 7.242, 6.827], [9.7, 5.728, 9.753], [3.53, 3.931, 6.478], [5.052, 2.487, 8.928]], "Hf": [[2.851, 8.719, 10.342], [9.831, 8.13, 1.565], [1.811, 9.22, 2.833], [0.895, 9.49, 7.93], [2.629, 4.693, 9.426], [0.127, 3.481, 0.625], [5.038, 5.812, 0.55], [3.234, 3.827, 3.278], [7.234, 9.528, 6.567], [10.292, 1.329, 2.946], [3.085, 1.636, 0.188], [4.233, 0.313, 2.924], [5.53, 2.004, 5.473], [9.193, 1.482, 6.288], [8.254, 8.399, 9.485], [8.651, 3.732, 4.215], [4.221, 9.685, 5.846], [8.464, 5.253, 1.665], [0.237, 1.848, 8.682], [7.984, 4.252, 7.675], [1.773, 1.096, 5.623], [4.352, 7.289, 3.238], [0.624, 6.387, 4.434], [1.868, 6.039, 1.388], [5.502, 6.697, 8.054]], "N": [[4.152, 2.294, 2.125], [3.203, 6.452, 10.547], [0.828, 7.202, 6.281], [3.917, 5.417, 2.369], [6.239, 10.62, 4.991], [3.757, 1.173, 4.92], [4.218, 3.64, 10.16], [7.044, 9.852, 10.438], [10.442, 2.381, 4.782], [4.513, 0.899, 9.673], [3.663, 9.165, 3.898], [9.408, 3.45, 2.361], [7.548, 5.372, 3.753], [8.744, 6.927, 0.229], [8.837, 4.222, 10.387], [6.917, 8.094, 7.965], [3.257, 5.365, 7.575], [3.022, 10.244, 1.388], [0.232, 0.611, 7.017], [6.292, 5.555, 9.514], [8.064, 8.498, 2.772], [1.582, 2.844, 9.735], [1.43, 10.519, 9.619], [9.834, 3.164, 7.444], [0.715, 5.343, 10.401], [5.488, 7.588, 1.615], [8.5, 7.979, 5.49], [4.662, 3.991, 4.912]], "O": [[5.776, 7.006, 4.617], [9.879, 5.019, 5.295], [0.011, 10.063, 1.997], [1.588, 4.075, 1.989], [1.287, 8.048, 1.073], [8.483, 0.744, 2.06], [10.238, 6.212, 2.433], [5.437, 10.24, 7.424], [0.833, 1.609, 1.322], [2.041, 7.968, 8.606], [7.598, 2.97, 5.929], [6.056, 10.5, 2.276], [9.585, 1.317, 10.209], [1.286, 0.317, 3.868], [6.841, 2.164, 0.484], [9.722, 8.588, 8.012], [4.011, 7.784, 6.609], [2.195, 7.107, 3.269], [9.714, 9.369, 10.555], [6.554, 5.403, 6.674], [6.768, 2.272, 3.517], [8.153, 0.283, 7.483], [6.813, 2.983, 8.703], [6.498, 4.406, 1.382], [8.933, 0.162, 4.466], [1.759, 4.679, 4.728], [2.413, 10.053, 6.595], [0.073, 8.366, 3.743], [4.644, 2.68, 7.207], [9.195, 5.97, 8.038], [1.962, 2.954, 6.547], [4.607, 8.524, 9.465]]}}, "structure_relaxed_by_dft": {"cubic_cell_side_angstrom": 10.642, "positions_angstrom": {"Al": [[9.203, 9.075, 4.193], [7.508, 7.213, 4.076], [7.94, 0.798, 0.337], [2.479, 6.996, 7.131], [7.291, 0.452, 3.457], [5.96, 2.736, 1.924], [6.046, 5.226, 5.0], [5.494, 10.02, 9.234], [6.648, 8.988, 1.497], [6.975, 3.828, 10.297], [0.463, 3.77, 5.874], [0.175, 0.078, 0.312], [9.667, 7.249, 6.824], [9.698, 5.724, 9.756], [3.524, 3.936, 6.463], [5.041, 2.46, 8.913]], "Hf": [[2.846, 8.697, 10.333], [9.847, 8.126, 1.562], [1.813, 9.212, 2.844], [0.901, 9.495, 7.9], [2.635, 4.688, 9.419], [0.106, 3.476, 0.625], [5.045, 5.848, 0.564], [3.228, 3.811, 3.276], [7.26, 9.522, 6.561], [10.287, 1.33, 2.93], [3.064, 1.632, 0.164], [4.224, 0.318, 2.893], [5.532, 2.011, 5.471], [9.17, 1.478, 6.277], [8.257, 8.38, 9.478], [8.645, 3.727, 4.219], [4.225, 9.691, 5.84], [8.443, 5.26, 1.671], [0.24, 1.837, 8.667], [7.979, 4.263, 7.694], [1.764, 1.107, 5.603], [4.35, 7.268, 3.288], [0.617, 6.379, 4.438], [1.871, 6.018, 1.409], [5.477, 6.721, 8.063]], "N": [[4.154, 2.293, 2.114], [3.2, 6.444, 10.531], [0.829, 7.229, 6.277], [3.888, 5.414, 2.358], [6.252, 10.615, 4.996], [3.749, 1.183, 4.9], [4.203, 3.605, 10.144], [7.037, 9.835, 10.434], [10.444, 2.387, 4.767], [4.496, 0.862, 9.653], [3.673, 9.158, 3.886], [9.386, 3.433, 2.349], [7.56, 5.375, 3.733], [8.751, 6.918, 0.243], [8.818, 4.22, 10.365], [6.917, 8.096, 7.949], [3.262, 5.373, 7.569], [3.01, 10.228, 1.37], [0.218, 0.6, 6.991], [6.285, 5.572, 9.521], [8.067, 8.489, 2.767], [1.568, 2.853, 9.733], [1.425, 10.526, 9.6], [9.825, 3.163, 7.43], [0.71, 5.331, 10.419], [5.484, 7.586, 1.656], [8.516, 7.969, 5.48], [4.667, 4.008, 4.908]], "O": [[5.799, 7.004, 4.637], [9.872, 5.029, 5.306], [0.01, 10.056, 1.982], [1.568, 4.057, 2.016], [1.312, 8.032, 1.08], [8.47, 0.73, 2.06], [10.238, 6.204, 2.443], [5.444, 10.218, 7.416], [0.843, 1.599, 1.31], [2.055, 7.971, 8.592], [7.585, 2.977, 5.936], [6.054, 10.483, 2.28], [9.578, 1.327, 10.213], [1.307, 0.331, 3.836], [6.831, 2.163, 0.487], [9.707, 8.61, 7.988], [4.013, 7.787, 6.601], [2.193, 7.102, 3.289], [9.711, 9.356, 10.538], [6.564, 5.412, 6.692], [6.767, 2.27, 3.523], [8.149, 0.298, 7.509], [6.792, 2.99, 8.699], [6.481, 4.41, 1.382], [8.933, 0.165, 4.463], [1.768, 4.683, 4.746], [2.418, 10.067, 6.581], [0.072, 8.366, 3.73], [4.637, 2.678, 7.194], [9.198, 5.985, 8.046], [1.955, 2.954, 6.565], [4.625, 8.468, 9.454]]}}, "run_times": ["melt and quench on the learned potential PET-MAD-S 1.6 (with VASP's single points, to correct its pressure), 4 runs (96 to 104 atoms): 3,548 to 7,066 s each on 4 vCPUs (AMD EPYC, Intel Xeon).", "r²SCAN+rVV10 relaxation in VASP, 6 runs (96 to 104 atoms): 268 to 443 s each on 16 vCPUs (AMD EPYC, Intel Xeon).", "r²SCAN response to a field in VASP, 4 runs (96 to 104 atoms): 957 to 2,565 s each on 16 vCPUs (AMD EPYC, Intel Xeon).", "r²SCAN+rVV10 force constants in VASP, 4 runs (96 to 104 atoms): 547 to 743 s each on 16 vCPUs (AMD EPYC).", "r²SCAN+rVV10 elastic constants in VASP, 6 runs (96 to 104 atoms): 728 to 1,395 s each on 16 vCPUs (AMD EPYC, Intel Xeon).", "HSE06 levels in VASP, 4 runs (96 to 104 atoms): 154 to 245 s each on 16 vCPUs (AMD EPYC, Intel Xeon).", "r²SCAN optical spectrum in VASP, 4 runs (96 to 104 atoms): 423 to 822 s each on 16 vCPUs (AMD EPYC, Intel Xeon).", "melt and quench on the learned potential PET-MAD-S 1.6, 2 runs (99 to 104 atoms): 4,198 to 4,563 s each on 4 vCPUs (Intel Xeon)."]}